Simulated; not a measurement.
{"formula": "Sr3Pd2Al3", "space_group": "Pnma", "property": "plasma frequency and Fermi velocity", "method": {"name": "r²SCAN", "program": "The DFT code and BoltzTraP2 26.3.1", "known_error": "In our tests on 28 metals, its plasma frequencies missed the measured ones by 13% in the median and were mostly too high, most of all in the magnets Fe and FeSn, at 1.7 and 2.6 times the measured."}, "notes": ["BoltzTraP2 interpolated the bands from 2268 irreducible k-points. The sums over the Fermi surface are at 300 K, without spin–orbit coupling. The plasma frequency is Drude's, unscreened. All electrons are taken to have one mean free path λ, which isn't calculated. Correlations that make electrons heavier are left out."], "structure": {"cell": {"a": 8.289, "b": 15.765, "c": 6.275}, "sites": [["Sr", "4c", 0.1874, 0.25, 0.1069], ["Sr", "8d", 0.0366, 0.1081, 0.6137], ["Pd", "8d", 0.129, 0.5958, 0.8754], ["Al", "4c", 0.337, 0.25, 0.5779], ["Al", "8d", 0.1592, 0.0371, 0.1053]], "relaxed_in": "r²SCAN", "starting_structure": "a calculated one from the Alexandria database"}, "values": {"plasma_frequency_eV": 1.76, "rms_fermi_velocity_1e5_m_per_s": 2.13, "resistivity_times_mean_free_path_1e-16_ohm_m2": 36.5, "lowest_plasma_frequency_eV": 1.64, "highest_plasma_frequency_eV": 1.95, "resistivity_times_mean_free_path_along_best_axis_1e-16_ohm_m2": 31.3, "resistivity_times_mean_free_path_along_worst_axis_1e-16_ohm_m2": 40.1}, "ground_state": {"method": "r²SCAN", "program": "dft", "energy_above_hull_meV_per_atom": 95, "magnetic_order": "none"}, "notes_on_the_results": {"notes": ["The plasma frequency is 1.95 eV along a, 1.66 along b and 1.64 along c, with a root mean square of 1.76. On their own k-mesh, these sums have 0.67 states per eV and atom at the Fermi level.", "The resistivity times λ is 31.3 × 10⁻¹⁶ Ω m² along a, 39.7 along b and 40.1 along c, with a harmonic mean of 36.5."]}, "run_times": {"this_property": ["r²SCAN single point with band energies, 15 runs (32 atoms, 60 k-points): from 41 s (bands at 28 k-points) to 5.5 min (bands at 336 k-points) on 16 vCPUs (Intel Xeon), summing to 38 min.", "BoltzTraP2, band interpolation and Boltzmann transport, 6 runs (32 atoms, 14 bands): from 2 s (138 irreducible k-points) to 37 s (2,268 irreducible k-points) on 4 vCPUs (AMD EPYC), summing to 55 s.", "Together these used 10 vCPU-hours."]}}